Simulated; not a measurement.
{"material": "amorphous SiO₂/largely crystalline HfO₂ with an oxide layer of 75% Zr and 25% B", "family": "dipole layers between amorphous silica and largely crystalline hafnia", "design": {"dopant": "B", "codopant": "Zr", "share": 75}, "added_cations_1e14_per_cm2": {"B": 1.81, "Zr": 5.44}, "method": "Learned potentials made this structure. NEP89 quenched the two films, and PET-MAD relaxed them, and then, with every mass set to 25 u, melted the middle of the stack at 5000 K, held it at 3200 K for 4.5 ps, cooled it to 1400 K in 9 ps and then to 100 K, and relaxed it. r²SCAN at 500 eV (PAW, Γ point, dipole correction) then relaxed it for up to 12 steps, towards 0.12 eV/Å. Atoms tagged 0 stayed where the potentials put them, and those tagged 2 moved as one body. The undoped stacks' and crystalline oxides' values were calculated beforehand in the DFT code, with the same PAW files. A threshold shift is the vacuum step of a blank, which is the same stack with a layer of HfO₂, less this stack's.", "check_against_measurements": "This method missed its check: for six elements, differences between mean shifts were 0.32 V off, where 0.25 was allowed and predicting no change gives 0.44. That supports a large change's direction, and not its size. The other quantities are unchecked. No measured shift was compared for B. No measured shift was compared for Zr.", "limits": "There is no silicon channel, gate metal or fixed charge, and the layer was put at the interface by hand. The potentials have no explicit long-range electrostatics. PET-MAD's energies favour large dipoles more than r²SCAN's do, so it probably exaggerates differences between layers. The slab's free faces can set its gap. The melt's height is fixed by an assumed volume for each oxide, which the added thickness mostly repeats.", "note": "This is one small glass. Its step scatters from glass to glass by 0.6 to 1.2 V, depending on the layer, so only the mean of many is a prediction. A state's shares are as the DFT code divides it among the atoms, and another division would give other shares.", "zero_of_the_shifts": "The blank only adds HfO₂ to HfO₂, which should shift nothing, yet its vacuum step lies 0.26 ± 0.05 V from that of the stack with no layer, for an unknown cause. So the zero of these shifts is unsure by about that much, and those from the blank were mostly more negative than the measured ones. This layer's mean shift is negative from the blank and positive from the stack with no layer, so the calculation doesn't show which way it moves a threshold.", "threshold_shift_of_all_cells_V": {"mean": -0.106, "standard_error": 0.074, "cells": 128, "mean_from_the_stack_with_no_layer": 0.158}, "r2SCAN": {"vacuum_step_hafnia_less_silica_eV": -0.929, "slab_gap_eV": 4.231, "highest_filled_state_shares": {"O": 0.95, "Si": 0.0, "Hf": 0.05, "B": 0.0, "Zr": 0.0}, "lowest_empty_state_shares": {"O": 0.34, "Si": 0.01, "Hf": 0.11, "B": 0.0, "Zr": 0.55}, "threshold_shift_V": 0.475, "largest_force_left_eV_per_angstrom": 0.088, "dopants": {"B": {"effective_coordination_number": 3.46, "oxygen_bond_angstrom": 1.425, "share_of_its_oxygens_on_Si": 0.0, "share_of_its_oxygens_on_Hf": 0.86}, "Zr": {"effective_coordination_number": 4.87, "oxygen_bond_angstrom": 2.063, "share_of_its_oxygens_on_Si": 0.35, "share_of_its_oxygens_on_Hf": 0.57}}, "Si_O_Si_bridges": 40, "oxygens_on_one_Si": 16, "O_O_bonds": 0}, "structure_from_the_learned_potentials": {"cell_angstrom": [10.5, 10.5, 29.0], "elements": "O O Si Si Si O O O Si O O Si O O Si O Si O Si Si O O O O O Si O Si O O O O Si O Si Si O O Si O O O O Si O O O O O O Si O O Si O O O O O O Si O Si O Si Si O O O Si Si O O O O O O O Hf O O Hf O Hf O Hf Hf O Hf O Hf Hf O O Hf O O O Hf O O O O O O Hf O O Hf O O Hf O O Hf O Hf O Hf O Hf Hf Hf O Hf O Hf O O O Hf O O O O O O O O O Hf O O Hf B Zr O O O O O Zr O O B Zr O O O Zr O O O Zr O O Zr", "tags": "11100011100110011011101000011110000000100010011110101111001111101011100022111121112122111221121122212221122111211111211112212211121212112211111211111111111111111111111", "positions_angstrom": [[5.612, 10.298, 10.867], [10.415, 6.864, 14.282], [0.398, 5.928, 10.839], [5.177, 0.056, 6.803], [10.236, 8.836, 7.189], [8.065, 0.122, 8.502], [8.754, 3.578, 15.728], [1.884, 1.738, 10.698], [2.792, 0.76, 16.358], [1.141, 4.42, 7.582], [4.697, 5.555, 5.622], [9.463, 3.696, 11.992], [9.668, 0.293, 10.791], [2.021, 5.082, 5.217], [1.091, 3.98, 6.016], [4.432, 8.219, 11.879], [6.543, 10.034, 17.943], [6.965, 6.523, 6.765], [9.008, 9.91, 9.616], [4.786, 4.906, 9.41], [1.081, 6.267, 9.402], [5.476, 10.496, 8.366], [7.938, 6.667, 9.154], [4.266, 1.364, 6.404], [8.49, 2.088, 6.773], [3.159, 6.142, 5.748], [2.283, 10.496, 5.432], [5.588, 0.887, 9.667], [10.45, 4.35, 10.862], [9.58, 4.686, 13.269], [4.869, 6.411, 10.041], [9.384, 10.019, 6.393], [2.674, 8.983, 5.946], [4.204, 9.258, 6.523], [2.622, 1.268, 6.416], [8.585, 3.684, 6.429], [8.774, 4.814, 7.61], [2.877, 6.382, 7.335], [2.739, 0.982, 9.545], [6.706, 0.15, 6.196], [2.934, 7.616, 5.064], [1.292, 8.655, 6.777], [3.8, 2.876, 13.62], [8.154, 0.487, 6.924], [1.854, 2.555, 5.837], [8.087, 8.888, 10.438], [3.198, 4.62, 9.219], [6.622, 1.133, 17.89], [7.992, 3.827, 11.324], [9.471, 7.399, 6.996], [6.636, 3.015, 11.06], [7.084, 4.106, 5.838], [6.878, 6.963, 11.622], [9.883, 0.547, 12.369], [6.796, 1.934, 9.849], [7.979, 9.427, 17.389], [10.009, 3.853, 5.583], [5.543, 4.683, 7.986], [5.383, 9.257, 17.159], [9.576, 6.851, 11.148], [8.108, 7.295, 10.62], [4.853, 5.697, 12.691], [4.176, 9.742, 11.377], [2.164, 1.002, 7.976], [5.242, 6.819, 11.57], [2.068, 5.464, 8.398], [9.638, 2.141, 12.5], [4.191, 1.735, 9.625], [5.473, 4.014, 10.563], [8.352, 6.4, 7.628], [6.032, 5.204, 6.512], [10.206, 9.215, 8.769], [9.272, 3.522, 22.291], [1.766, 10.382, 21.673], [9.727, 1.983, 20.426], [10.079, 9.008, 15.937], [3.301, 7.25, 17.22], [8.906, 6.289, 16.908], [3.209, 8.783, 22.121], [8.113, 7.294, 19.092], [7.445, 4.73, 20.374], [9.021, 5.413, 15.095], [9.85, 8.866, 23.936], [5.811, 3.918, 21.171], [1.797, 1.787, 23.598], [2.978, 1.746, 21.935], [9.487, 8.02, 17.814], [4.968, 5.954, 21.069], [8.265, 9.981, 15.325], [4.026, 3.564, 22.087], [8.583, 1.603, 22.087], [0.456, 0.513, 19.928], [0.866, 6.834, 17.864], [6.707, 4.938, 22.832], [5.724, 0.275, 21.097], [2.982, 5.385, 15.002], [9.663, 7.216, 22.05], [7.109, 7.929, 23.863], [5.834, 6.802, 22.911], [2.482, 9.786, 17.11], [9.777, 10.357, 21.796], [1.401, 3.738, 21.798], [1.878, 8.834, 23.751], [6.739, 2.127, 21.384], [9.602, 3.676, 18.207], [0.523, 7.109, 23.511], [1.62, 6.998, 21.813], [1.953, 1.96, 20.093], [6.073, 7.374, 19.868], [2.483, 4.716, 19.833], [1.789, 5.213, 23.82], [3.46, 2.965, 18.86], [3.584, 1.67, 17.401], [6.765, 4.101, 17.528], [0.02, 2.549, 16.665], [9.105, 10.063, 13.436], [8.616, 5.426, 22.052], [4.225, 4.533, 17.286], [0.578, 3.784, 19.792], [2.365, 8.374, 14.616], [2.122, 8.339, 18.496], [2.92, 5.359, 22.112], [0.409, 3.571, 23.492], [8.983, 1.212, 16.139], [8.279, 8.725, 22.458], [9.792, 1.606, 23.779], [3.977, 8.608, 15.866], [9.83, 5.254, 20.221], [6.251, 2.185, 12.382], [7.276, 0.019, 22.455], [7.216, 2.389, 16.383], [9.813, 5.396, 23.832], [1.632, 3.585, 17.841], [5.293, 8.574, 21.674], [7.315, 7.15, 21.449], [3.227, 8.554, 20.076], [3.838, 6.949, 23.173], [4.204, 0.206, 22.359], [6.987, 5.788, 14.717], [0.368, 1.213, 18.115], [8.295, 5.159, 18.617], [4.424, 1.61, 20.268], [5.204, 3.886, 19.267], [0.584, 10.456, 23.385], [6.554, 7.11, 14.894], [1.321, 5.276, 13.766], [7.364, 8.175, 14.908], [1.552, 1.503, 15.615], [0.59, 4.711, 15.734], [5.174, 7.143, 15.034], [5.869, 6.066, 18.405], [0.544, 8.736, 14.224], [6.681, 0.701, 15.09], [3.062, 9.961, 10.177], [5.484, 4.711, 18.066], [2.218, 5.387, 16.988], [1.349, 3.472, 13.08], [6.365, 9.533, 19.527], [3.822, 0.304, 12.592], [2.219, 1.805, 12.665], [0.271, 9.101, 19.078], [1.45, 6.257, 12.018], [3.884, 0.197, 15.244], [5.188, 1.469, 13.883], [5.856, 3.152, 15.069], [0.902, 0.144, 12.903], [4.878, 4.864, 14.471]]}, "structure_after_r2SCAN": {"cell_angstrom": [10.5, 10.5, 29.0], "elements": "O O Si Si Si O O O Si O O Si O O Si O Si O Si Si O O O O O Si O Si O O O O Si O Si Si O O Si O O O O Si O O O O O O Si O O Si O O O O O O Si O Si O Si Si O O O Si Si O O O O O O O Hf O O Hf O Hf O Hf Hf O Hf O Hf Hf O O Hf O O O Hf O O O O O O Hf O O Hf O O Hf O O Hf O Hf O Hf O Hf Hf Hf O Hf O Hf O O O Hf O O O O O O O O O Hf O O Hf B Zr O O O O O Zr O O B Zr O O O Zr O O O Zr O O Zr", "tags": "11100011100110011011101000011110000000100010011110101111001111101011100022111121112122111221121122212221122111211111211112212211121212112211111211111111111111111111111", "positions_angstrom": [[5.61, 10.465, 10.86], [10.319, 7.204, 14.109], [0.383, 6.064, 10.754], [5.177, 0.056, 6.803], [10.236, 8.836, 7.189], [8.065, 0.122, 8.502], [8.59, 4.047, 15.628], [1.887, 1.924, 10.622], [2.644, 1.234, 16.275], [1.141, 4.42, 7.582], [4.697, 5.555, 5.622], [9.386, 3.926, 11.926], [9.666, 0.443, 10.709], [2.021, 5.082, 5.217], [1.091, 3.98, 6.016], [4.43, 8.381, 11.827], [6.417, 10.534, 17.862], [6.965, 6.523, 6.765], [9.03, 9.957, 9.607], [4.77, 4.982, 9.398], [1.071, 6.347, 9.315], [5.476, 10.496, 8.366], [7.912, 6.736, 9.131], [4.266, 1.364, 6.404], [8.49, 2.088, 6.773], [3.159, 6.142, 5.748], [2.283, 10.496, 5.432], [5.592, 0.985, 9.607], [10.422, 4.494, 10.802], [9.459, 4.951, 13.184], [4.837, 6.499, 10.009], [9.384, 10.019, 6.393], [2.674, 8.983, 5.946], [4.204, 9.258, 6.523], [2.622, 1.268, 6.416], [8.585, 3.684, 6.429], [8.774, 4.814, 7.61], [2.877, 6.382, 7.335], [2.74, 1.096, 9.525], [6.706, 0.15, 6.196], [2.934, 7.616, 5.064], [1.292, 8.655, 6.777], [3.666, 3.105, 13.474], [8.154, 0.487, 6.924], [1.854, 2.555, 5.837], [8.098, 8.98, 10.465], [3.184, 4.656, 9.246], [6.496, 1.634, 17.836], [7.939, 4.038, 11.205], [9.471, 7.399, 6.996], [6.628, 3.139, 10.994], [7.084, 4.106, 5.838], [6.843, 7.06, 11.58], [9.808, 0.79, 12.272], [6.787, 2.059, 9.773], [7.842, 9.926, 17.29], [10.009, 3.853, 5.583], [5.543, 4.683, 7.986], [5.239, 9.729, 17.128], [9.563, 6.964, 11.08], [8.081, 7.382, 10.589], [4.779, 5.923, 12.715], [4.173, 9.916, 11.377], [2.164, 1.002, 7.976], [5.202, 6.959, 11.532], [2.068, 5.464, 8.398], [9.518, 2.363, 12.398], [4.2, 1.831, 9.518], [5.413, 4.101, 10.574], [8.352, 6.4, 7.628], [6.032, 5.204, 6.512], [10.206, 9.215, 8.769], [9.08, 4.095, 22.162], [1.574, 10.956, 21.543], [9.562, 2.541, 20.308], [9.933, 9.4, 15.843], [3.13, 7.739, 17.169], [8.763, 6.758, 16.774], [3.017, 9.356, 21.992], [7.94, 7.789, 18.96], [7.237, 5.321, 20.239], [8.89, 5.863, 14.967], [9.658, 9.44, 23.807], [5.623, 4.481, 21.031], [1.605, 2.361, 23.468], [2.786, 2.32, 21.805], [9.331, 8.492, 17.713], [4.776, 6.527, 20.933], [8.159, 10.431, 15.232], [3.834, 4.138, 21.958], [8.391, 2.177, 21.958], [0.269, 1.049, 19.815], [0.69, 7.309, 17.758], [6.515, 5.512, 22.703], [5.54, 0.821, 20.98], [2.806, 5.792, 14.903], [9.471, 7.79, 21.921], [6.917, 8.503, 23.733], [5.642, 7.376, 22.782], [2.333, 10.286, 17.061], [9.585, 10.931, 21.667], [1.209, 4.312, 21.669], [1.686, 9.408, 23.622], [6.544, 2.694, 21.253], [9.442, 4.176, 18.084], [0.331, 7.682, 23.382], [1.428, 7.571, 21.683], [1.768, 2.518, 19.971], [5.912, 7.89, 19.722], [2.308, 5.265, 19.641], [1.597, 5.787, 23.691], [3.277, 3.458, 18.746], [3.446, 2.186, 17.278], [6.604, 4.578, 17.403], [-0.131, 3.04, 16.539], [9.006, 10.356, 13.349], [8.424, 5.999, 21.923], [4.15, 5.091, 17.024], [0.392, 4.326, 19.652], [2.234, 8.802, 14.598], [1.922, 8.835, 18.409], [2.728, 5.932, 21.983], [0.217, 4.144, 23.363], [8.856, 1.677, 16.006], [8.087, 9.299, 22.328], [9.6, 2.179, 23.65], [3.839, 9.071, 15.828], [9.64, 5.783, 20.091], [6.298, 2.32, 12.335], [7.084, 0.593, 22.326], [7.078, 2.844, 16.289], [9.621, 5.97, 23.703], [1.488, 4.075, 17.704], [5.101, 9.147, 21.545], [7.126, 7.725, 21.328], [3.022, 9.133, 19.965], [3.646, 7.523, 23.043], [4.012, 0.78, 22.23], [6.842, 6.252, 14.692], [0.192, 1.737, 18.014], [8.113, 5.658, 18.47], [4.237, 2.164, 20.146], [4.995, 4.443, 19.116], [0.392, 11.029, 23.256], [6.41, 7.576, 14.851], [1.194, 5.506, 13.668], [7.212, 8.639, 14.832], [1.401, 1.956, 15.53], [0.416, 5.145, 15.646], [5.029, 7.603, 15.008], [5.733, 6.579, 18.25], [0.418, 9.084, 14.141], [6.536, 1.099, 15.094], [3.046, 10.1, 10.19], [5.337, 5.229, 17.91], [2.054, 5.888, 16.889], [1.187, 3.664, 13.058], [6.26, 10.056, 19.45], [3.802, 0.494, 12.565], [2.146, 2.055, 12.598], [0.084, 9.622, 18.96], [1.442, 6.409, 11.917], [3.728, 0.634, 15.184], [5.093, 1.798, 13.799], [5.708, 3.546, 14.96], [0.819, 0.397, 12.827], [4.785, 5.332, 14.593]]}, "run_times": ["melt and quench of 2 cells with the learned potential PET-MAD, 64 runs (167 atoms): 2,121 to 6,222 s each on 4 vCPUs (AMD EPYC, Intel Xeon).", "r²SCAN relaxation, 128 runs (167 atoms): 126 to 1,137 s each on 16 vCPUs (AMD EPYC, Intel Xeon).", "HSE06 single point, 4 runs (167 atoms): 639 to 1,405 s each on 16 vCPUs (AMD EPYC, Intel Xeon)."]}